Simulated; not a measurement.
{"formula": "BaLaNiS3", "space_group": "Cmcm", "property": "Bader charges", "method": {"name": "r²SCAN+rVV10, with Bader's analysis of the density", "program": "our DFT code", "known_error": "In our tests on over 100 crystals, our DFT code's and VASP's mean charges of an element differed by 0.01 e in the median, and by about 0.3 e at most, in perchlorates, where our DFT code's match a calculation with all the electrons."}, "notes": ["A Bader charge is not an oxidation state: in a salt it's usually smaller, and in an alloy it also counts how the atoms share the space.", "Our own script averages the atoms' charges, and gives any maximum of the density on a bond between two like atoms of a non-metal or metalloid to those atoms.", "The remaining notes are on the crystal's structure and ground state.", "r²SCAN's large moments can open a gap in a chalcogenide or pnictide of Fe, Co or Ni that is really a metal, as FeSe is, though a real gap may also be over twice as wide.", "r²SCAN+rVV10 can choose the wrong magnetic order, or give one to a crystal that really has none."], "values": {"mean_charges_e": {"Ba": 1.47, "La": 1.85, "Ni": 0.43, "S": -1.25}, "mean_basin_volumes_Å3": {"Ba": 26.4, "La": 20.5, "Ni": 13.8, "S": 28.7}}, "structure": {"cell": {"a": 4.161, "b": 12.903, "c": 10.945}, "sites": [["Ba", "4c", 0, 0.2592, 0.25], ["La", "4a", 0, 0, 0], ["Ni", "4c", 0, 0.5358, 0.25], ["S", "4c", 0, 0.9452, 0.25], ["S", "8f", 0, 0.3611, 0.5766]], "relaxed_in": "r²SCAN+rVV10", "starting_structure": "a calculated one from the Alexandria database"}, "ground_state": {"method": "r²SCAN+rVV10", "program": "our DFT code", "energy_above_hull_meV_per_atom": 60, "magnetic_order": "antiferromagnetic"}, "run_times": {"this_property": ["Our DFT code, r²SCAN+rVV10 single point with Bader charges (24 atoms, 90 k-points, spin-polarised): 92 s on 16 vCPUs (AMD EPYC)."]}}